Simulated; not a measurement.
{"formula": "Cs3Na2ZnF9", "space_group": "P-3m1", "property": "magnetic ground state among collinear orders", "method": {"name": "r²SCAN", "program": "dft", "known_error": "On oxides and halides that come out as metals without a U in our tests, it told rightly whether a magnet has a net moment or is an antiferromagnet in 25 of 44, and gave moments to 32 of 38 that have no magnetic order. Its competing phases and elements may have used any of our builds. Put on one zero, their energies agreed within 0.13 meV per atom in nine of ten, but about one magnetic run in fifty ended in another state."}, "notes": ["The moments are spins alone, and a site's is that within a sphere whose radius is about 0.4 of its atom's shortest bond.", "A label such as F1 counts that element's sites, in the structure's order.", "Without a U, r²SCAN can turn an insulating oxide or halide with moments into a metal.", "r²SCAN can give a metal moments that are too large, or that the real one lacks, and can choose the wrong order."], "caution": "Some of these results are doubtful; see the notes after them.", "values": {"magnetic_order": "ferromagnetic", "kind_of_order_is_decided_in_this_method": true, "net_moment_μB_per_formula_unit": 2.0, "magnetisation_T": 0.092, "site_moments_μB": {"Zn": 0.32, "F1": 0.23, "F2": 0.16}, "spin_polarisation_at_fermi_level_percent": -100, "whole_band_gap_of_the_insulating_spin_eV": 7.92, "list_of_orders": [{"order": "parallel spins", "energy_meV_per_magnetic_atom": 0}, {"order": "spins opposed in 1/3 of the Zn–Zn pairs at 6.17 Å and none at 7.70 Å", "energy_meV_per_magnetic_atom": 35}, {"order": "spins opposed in 2/3 of the Zn–Zn pairs at 6.17 Å and all at 7.70 Å", "energy_meV_per_magnetic_atom": 49}, {"order": "spins opposed in 2/3 of the Zn–Zn pairs at 6.17 Å and none at 7.70 Å", "energy_meV_per_magnetic_atom": 74}]}, "structure": {"cell": {"a": 6.173, "c": 7.702}, "sites": [["Cs", "1a", 0, 0, 0], ["Cs", "2d", "1/3", "2/3", 0.3215], ["Na", "2d", "1/3", "2/3", 0.8206], ["Zn", "1b", 0, 0, 0.5], ["F", "3e", 0.5, 0, 0], ["F", "6i", 0.1485, 0.8515, 0.6437]], "relaxed_in": "r²SCAN", "starting_structure": "a calculated one from the Alexandria database"}, "ground_state": {"method": "r²SCAN", "program": "dft", "energy_above_hull_meV_per_atom": 32}, "notes_on_the_results": {"notes": ["By their coarse meshes of k-points, the list's energies can be several meV off.", "The polarisation is averaged over about 0.1 eV, and is negative since it favours the minority spin.", "This is the lowest state found from eight collinear starts. The list's distances and energies, per Zn, are from rougher runs with fewer k-points, on the structure relaxed from parallel spins. With the two compared states relaxed and with the full k-points, the best other state (spins opposed in 2/3 of the pairs at 6.17 Å and all at 7.70 Å) lies 29 meV per Zn higher. The list leaves out further states, from +80 up.", "The best other state, which lay at +49 meV per Zn in the rougher runs, has relaxed into a structure that differs from the ground state's by a strain of up to 1.9% and shifts of up to 0.08 Å. A start with parallel spins that is relaxed from there reaches no clearly lower form.", "The Zn ions lie on a symmetry axis and, by a rough count from the net moment, may have their d level partly filled. Uniform strains that split it led to no clearly lower state, but no run started from a Jahn–Teller distortion that alternates from ion to ion. So r²SCAN could have missed a gap that needs such a distortion, or an order of the orbitals or charges.", "The ground state's Fermi level lies about 0.2 eV below a gap of about 7.3 eV, with 2 holes between them for every 15 atoms. It is a half-metal, with its gap in the majority spin."]}}